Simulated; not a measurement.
{"formula": "Ca4Pt3Au", "space_group": "P4/mmm", "property": "electric field gradients and quadrupole couplings", "method": {"name": "r²SCAN", "program": "dft", "known_error": "In our tests on 74 crystals, 83 quadrupole couplings of various elements lay typically 10% from the measured ones, and within 25% four times in five, though small ones can be far off."}, "notes": ["Spin–orbit coupling is left out, which can move the gradients at and beside Pt and Au. In our tests it moved some heavy elements' by next to nothing, and Bi's in Bi₂Se₃ by over half."], "caution": "Some of these results are doubtful; see the notes after them.", "structure": {"cell": {"a": 4.955, "c": 7.005}, "sites": [["Ca", "4i", 0, 0.5, 0.2422], ["Pt", "1a", 0, 0, 0], ["Pt", "1b", 0, 0, 0.5], ["Pt", "1c", 0.5, 0.5, 0], ["Au", "1d", 0.5, 0.5, 0.5]], "relaxed_in": "r²SCAN", "starting_structure": "a calculated one from the Alexandria database"}, "values": {"sites": null}, "ground_state": {"method": "r²SCAN", "program": "dft", "energy_above_hull_meV_per_atom": 33, "magnetic_order": "none"}, "notes_on_the_results": {"notes": ["The gradients are for atoms at rest. Vzz is the tensor's principal value of largest size, in 10²¹ V/m², and η its asymmetry. C_Q is the size of eQVzz/h, for ¹⁹⁷Au, which has spin 3/2 and Q = +547 mb (Stone, IAEA, INDC(NDS)-0833, 2021). A site's number counts its element's sites in the structure's order. None is given as a value, since a gradient at Au didn't settle.", "The gradient at Au didn't settle, since its Vzz of about −0.21 changes by 0.24 on a coarser mesh of k-points.", "Vzz at other sites: Ca −0.58, Pt1 −1.37, Pt2 −5.05, Pt3 +3.83.", "At another element's site that isn't called unsure, a coarser mesh of k-points may change the gradient by up to a quarter, or by 0.04 × 10²¹ V/m² where it is small."]}, "run_times": {"this_property": ["r²SCAN single point with electric field gradients (8 atoms, 2,304 k-points, 800 eV cutoff): 34 s on 16 vCPUs (AMD EPYC).", "r²SCAN single point with electric field gradients (8 atoms, 1,134 k-points, 800 eV cutoff): 56 s on 4 vCPUs (AMD EPYC).", "Together these used 13 vCPU-minutes."]}}